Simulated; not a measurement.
{"formula": "YRu2GaC", "space_group": "Cmcm", "property": "relaxed structure and formation energy", "method": {"name": "r²SCAN", "program": "dft", "known_error": "On alloys and other crystals with few anions or none in our tests, it missed measured formation enthalpies by 0.05 eV per atom and volumes by 1.5% on average. Its competing phases and elements may have used any of our builds. Put on one zero, their energies agreed within 0.13 meV per atom in nine of ten, but about one magnetic run in fifty ended in another state."}, "notes": ["A learned potential took the relaxation's first steps, and DFT finished it. No distortion of lower symmetry was looked for, except any that an order of spins or orbitals brings, so the crystal may be unstable against one.", "The hull is built from a list of measured and predicted phases of these elements, in the same method. Most of those were relaxed by a learned potential and then loosely by DFT, which in a few left the potential's cell as it was.", "In our tests the cohesive energies of 22 transition metals missed by 0.4 eV per atom on average, and a compound carries its elements' errors in proportion.", "The states at the Fermi level are averaged over about 0.1 eV.", "Our list of phases has no other structure of this formula, so none was compared."], "caution": "Some of these results are doubtful; see the notes after them.", "values": {"formation_energy_eV_per_atom": -0.466, "energy_above_hull_meV_per_atom": 0, "cohesive_energy_eV_per_atom": 5.9, "band_gap_eV": 0.0, "states_at_fermi_level_per_eV_per_atom": 0.82, "unenhanced_sommerfeld_coefficient_mJ_per_K2_per_mol_of_atoms": 1.94, "density_g_per_cm3": 7.92, "volume_Å3_per_atom": 15.64, "magnetic_order": "ferromagnetic", "kind_of_order_is_decided_in_this_method": false, "net_moment_μB_per_formula_unit": 0.36, "dimensions_of_bonding": 3, "is_polar": false, "nearest_neighbours_Å": {"Ru–C": 1.84, "Ru–Ga": 2.52, "Y–C": 2.71}, "neighbours": {"Y": "4 C at 2.71 Å, 3 Ga (1 at 3.05 and 2 at 3.14 Å) and 8 Ru (4 at 3.23 and 4 at 3.33 Å)", "Ru": "1 C at 1.84 Å, 3 Ga at 2.52 Å, 3 Ru (1 at 2.82 and 2 at 2.86 Å) and 4 Y (2 at 3.23 and 2 at 3.33 Å)", "Ga": "6 Ru at 2.52 Å and 3 Y (1 at 3.05 and 2 at 3.14 Å)", "C": "2 Ru at 1.84 Å (180° apart) and 4 Y at 2.71 Å [CRu₂Y₄ octahedron, uneven bonds]"}, "shortest_distances_of_other_pairs_Å": {"Y–Y": 3.78, "Ga–Ga": 3.9}, "lowest_mixture_of_other_formulas": [{"formula": "Y2Ru2Ga2C", "space_group": "C2/m", "share_of_atoms": 0.7, "formation_energy_eV_per_atom": -0.656, "structure_is_from": "Alexandria"}, {"formula": "Ru", "share_of_atoms": 0.2}, {"formula": "C", "share_of_atoms": 0.1}], "energy_above_that_mixture_meV_per_atom": -7}, "structure": {"cell": {"a": 3.898, "b": 11.02, "c": 7.282}, "sites": [["Y", "4c", 0, 0.4541, 0.25], ["Ru", "8f", 0, 0.163, 0.0565], ["Ga", "4c", 0, 0.7306, 0.25], ["C", "4a", 0, 0, 0]], "relaxed_in": "r²SCAN", "before_relaxation": {"source": "a calculated one, made by putting other elements into a structure from the Materials Project or the Crystallography Open Database and relaxing it with the learned potential PET-OMat", "space_group": "Cmcm", "cell": {"a": 3.879, "b": 11.112, "c": 7.366}, "sites": [["Y", "4c", 0, 0.4553, 0.25], ["Ru", "8f", 0, 0.1625, 0.0564], ["Ga", "4c", 0, 0.733, 0.25], ["C", "4a", 0, 0, 0]]}}, "notes_on_the_results": {"notes": ["Through its 4 C, Y shares edges with 4 Y, and corners with 4 Y (Y–C–Y 180°). That count leaves out Ru and Ga.", "The formation energy is relative to hcp Y (ferromagnetic in r²SCAN, unlike the real metal; the moments lower that metal by about 40 meV per Y atom), hcp Ru, α-Ga and graphite.", "The relaxed crystal is itself among the listed phases, one from Alexandria.", "The magnetic order is undecided, since the lowest states are too close to rank with confidence. DFT often gives a metal weak moments that the real one lacks, so this one's may not be real."]}, "run_times": {"relaxation_and_ground_state": ["The learned potential PET-MAD, first guess at the structure, which DFT may not use (10 atoms): 10 s on 4 vCPUs (Intel Xeon).", "r²SCAN single point, 11 runs: from 8 s (10 atoms, 72 k-points, spin-polarised) to 1.7 min (10 atoms, 240 k-points, spin-polarised, light settings) on 4 vCPUs, summing to 6.5 min.", "r²SCAN relaxation (10 atoms, 240 k-points, spin-polarised, 6 steps): 2.9 min on 4 vCPUs (AMD EPYC 7R43).", "r²SCAN single point with band energies (10 atoms, 540 k-points, bands at 244 k-points, spin-polarised): 24 s on 16 vCPUs (Intel Xeon).", "Together these used 44 vCPU-minutes."]}}